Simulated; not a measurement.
{"material": "amorphous SiO₂/largely crystalline HfO₂ with an oxide layer of 75% Nb and 25% Lu", "family": "dipole layers between amorphous silica and largely crystalline hafnia", "design": {"dopant": "Lu", "codopant": "Nb", "share": 75}, "added_cations_1e14_per_cm2": {"Lu": 1.81, "Nb": 5.44}, "method": "Learned potentials made this structure. NEP89 quenched the two films, and PET-MAD relaxed them, and then, with every mass set to 25 u, melted the middle of the stack at 5000 K, held it at 3200 K for 4.5 ps, cooled it to 1400 K in 9 ps and then to 100 K, and relaxed it. r²SCAN at 500 eV (PAW, Γ point, dipole correction) then relaxed it for up to 12 steps, towards 0.12 eV/Å. Atoms tagged 0 stayed where the potentials put them, and those tagged 2 moved as one body. The undoped stacks' and crystalline oxides' values were calculated beforehand in the DFT code, with the same PAW files. A threshold shift is the vacuum step of a blank, which is the same stack with a layer of HfO₂, less this stack's.", "check_against_measurements": "This method missed its check: for six elements, differences between mean shifts were 0.32 V off, where 0.25 was allowed and predicting no change gives 0.44. That supports a large change's direction, and not its size. The other quantities are unchecked. No measured shift was compared for Lu. No measured shift was compared for Nb.", "limits": "There is no silicon channel, gate metal or fixed charge, and the layer was put at the interface by hand. The potentials have no explicit long-range electrostatics. PET-MAD's energies favour large dipoles more than r²SCAN's do, so it probably exaggerates differences between layers. The slab's free faces can set its gap. The melt's height is fixed by an assumed volume for each oxide, which the added thickness mostly repeats.", "note": "This is one small glass. Its step scatters from glass to glass by 0.6 to 1.2 V, depending on the layer, so only the mean of many is a prediction. A state's shares are as the DFT code divides it among the atoms, and another division would give other shares.", "zero_of_the_shifts": "The blank only adds HfO₂ to HfO₂, which should shift nothing, yet its vacuum step lies 0.26 ± 0.05 V from that of the stack with no layer, for an unknown cause. So the zero of these shifts is unsure by about that much, and those from the blank were mostly more negative than the measured ones. This layer's mean shift is negative from the blank and positive from the stack with no layer, so the calculation doesn't show which way it moves a threshold.", "threshold_shift_of_all_cells_V": {"mean": -0.07, "standard_error": 0.066, "cells": 128, "mean_from_the_stack_with_no_layer": 0.194}, "r2SCAN": {"vacuum_step_hafnia_less_silica_eV": -1.181, "slab_gap_eV": 3.004, "highest_filled_state_shares": {"O": 0.96, "Si": 0.0, "Hf": 0.04, "Nb": 0.0, "Lu": 0.0}, "lowest_empty_state_shares": {"O": 0.32, "Si": 0.01, "Hf": 0.06, "Nb": 0.62, "Lu": 0.0}, "threshold_shift_V": -0.095, "largest_force_left_eV_per_angstrom": 0.095, "dopants": {"Lu": {"effective_coordination_number": 4.96, "oxygen_bond_angstrom": 2.184, "share_of_its_oxygens_on_Si": 0.36, "share_of_its_oxygens_on_Hf": 0.64}, "Nb": {"effective_coordination_number": 4.41, "oxygen_bond_angstrom": 1.908, "share_of_its_oxygens_on_Si": 0.32, "share_of_its_oxygens_on_Hf": 0.64}}, "Si_O_Si_bridges": 39, "oxygens_on_one_Si": 18, "O_O_bonds": 0}, "structure_from_the_learned_potentials": {"cell_angstrom": [10.5, 10.5, 30.0], "elements": "O O O O O O Si O Si Si Si O O O O O Si Si Si O O O O O O Si Si Si O O O Si O O O O Si O O O O Si O O O O Si Si O O Si Si O O Si O O O O O Si Si Si Si O O O Si O O O Si O O Hf O O Hf Hf Hf O O O Hf O O O O Hf O O O Hf O O Hf O O O O Hf O Hf O O Hf O O O O O O Hf Hf Hf O Hf Hf O O O Hf Hf O Hf O O O Hf O Hf O O O O O O O O Hf Hf O O Hf Nb Nb O O O O Lu O O O O O O Nb Nb Nb O Nb O O O O O O Lu O", "tags": "01000110010010111010110110011101111010000110111101110000110000011010101022221112112112212212212122211122122221112211111112221112121121212122221111111111111111111111111111", "positions_angstrom": [[2.609, 7.785, 8.454], [7.705, 4.58, 11.406], [5.663, 5.964, 8.671], [4.306, 8.141, 6.506], [8.296, 1.01, 6.342], [2.223, 6.97, 18.166], [7.936, 0.414, 11.306], [8.242, 5.737, 7.666], [5.286, 4.387, 8.604], [8.546, 5.188, 16.044], [10.488, 8.053, 6.62], [6.395, 3.799, 7.595], [0.692, 3.309, 12.825], [2.153, 3.563, 5.886], [5.595, 3.669, 10.043], [1.214, 9.982, 9.533], [2.108, 3.25, 11.937], [8.825, 5.439, 6.179], [1.291, 8.345, 9.242], [3.838, 4.085, 7.942], [2.904, 9.646, 11.659], [0.529, 9.058, 12.915], [0.274, 1.742, 6.175], [7.856, 10.326, 12.838], [2.077, 9.624, 18.538], [6.728, 1.001, 6.672], [0.624, 3.317, 6.42], [0.978, 10.336, 17.491], [7.885, 6.726, 9.915], [6.929, 10.066, 10.352], [6.477, 1.127, 8.3], [5.724, 0.215, 9.46], [8.866, 4.663, 14.51], [4.119, 0.806, 13.276], [4.689, 0.83, 10.56], [6.797, 8.0, 7.69], [0.499, 3.714, 9.614], [1.538, 8.068, 6.102], [9.853, 0.628, 8.37], [2.889, 5.972, 6.43], [6.051, 10.086, 6.248], [1.781, 8.532, 12.086], [0.265, 2.164, 10.094], [4.785, 4.361, 5.526], [2.433, 1.724, 11.531], [1.814, 4.082, 10.559], [3.573, 0.597, 11.75], [0.037, 0.591, 9.785], [9.567, 6.902, 5.882], [9.842, 4.766, 10.009], [3.208, 7.454, 14.474], [8.775, 5.696, 10.855], [9.976, 4.324, 5.85], [4.895, 9.647, 8.57], [7.15, 6.618, 8.483], [6.222, 2.207, 5.688], [4.254, 10.369, 17.328], [1.328, 7.733, 10.726], [7.487, 4.775, 5.416], [0.604, 3.731, 7.974], [3.409, 4.463, 6.408], [5.507, 8.925, 7.252], [6.265, 3.812, 5.975], [6.697, 3.355, 11.22], [4.775, 7.083, 14.256], [0.049, 7.833, 8.271], [9.474, 0.055, 10.896], [2.859, 7.511, 6.87], [9.416, 6.584, 11.995], [9.984, 9.557, 6.27], [7.578, 1.979, 11.056], [9.77, 0.587, 6.763], [8.868, 3.649, 22.57], [1.875, 8.9, 22.576], [7.118, 10.313, 23.055], [3.618, 1.254, 24.584], [7.123, 7.742, 20.475], [6.892, 9.358, 19.194], [9.324, 0.572, 19.946], [5.37, 2.4, 24.158], [8.084, 1.009, 16.709], [7.189, 6.062, 16.21], [3.623, 8.945, 24.535], [3.636, 8.405, 17.554], [0.143, 9.029, 16.956], [1.871, 6.178, 22.767], [7.121, 6.504, 24.579], [0.332, 10.344, 20.956], [7.12, 5.063, 23.053], [1.87, 3.65, 22.572], [3.543, 2.223, 15.476], [5.373, 3.647, 22.571], [3.619, 10.312, 23.058], [6.842, 5.161, 20.95], [8.87, 8.898, 22.573], [5.094, 5.127, 17.072], [0.121, 6.504, 24.581], [5.368, 0.926, 22.769], [7.12, 1.255, 24.579], [3.175, 7.454, 20.64], [4.137, 0.269, 15.334], [0.699, 3.72, 15.82], [8.869, 2.401, 24.154], [3.621, 3.695, 24.529], [3.654, 4.959, 20.896], [1.872, 7.649, 24.159], [1.87, 0.927, 22.768], [0.119, 1.255, 24.582], [3.622, 6.502, 24.58], [1.261, 4.598, 18.616], [5.345, 4.328, 15.178], [0.494, 7.641, 20.31], [0.12, 10.314, 23.057], [3.62, 5.063, 23.053], [5.211, 7.028, 20.611], [7.538, 10.465, 20.764], [1.91, 9.06, 20.516], [1.777, 5.831, 20.09], [3.11, 1.982, 18.804], [5.901, 9.552, 15.05], [10.453, 5.355, 20.933], [5.371, 7.65, 24.155], [1.87, 2.4, 24.157], [0.119, 8.946, 24.532], [5.372, 3.995, 20.317], [2.281, 6.468, 15.326], [5.175, 2.028, 20.401], [8.87, 0.924, 22.767], [7.585, 0.337, 14.864], [5.368, 8.898, 22.57], [1.413, 5.636, 16.872], [3.232, 4.548, 16.966], [5.371, 6.175, 22.764], [8.933, 9.416, 18.839], [7.117, 8.946, 24.529], [9.812, 6.235, 16.359], [7.12, 3.697, 24.531], [0.15, 0.93, 18.342], [0.117, 3.697, 24.528], [0.12, 5.065, 23.054], [8.871, 7.65, 24.158], [8.871, 6.177, 22.767], [8.511, 8.853, 15.248], [9.142, 6.906, 20.608], [4.733, 3.019, 14.084], [7.445, 2.33, 17.844], [2.623, 7.5, 12.995], [7.157, 8.502, 17.316], [5.897, 3.511, 18.205], [6.253, 0.742, 18.535], [2.118, 2.605, 17.085], [1.791, 0.59, 16.328], [4.889, 7.11, 16.763], [5.907, 3.132, 12.61], [8.352, 3.836, 16.921], [3.518, 10.361, 20.821], [3.263, 3.722, 12.987], [6.373, 7.66, 15.124], [9.001, 8.102, 17.21], [10.12, 3.272, 14.348], [7.257, 7.257, 13.66], [4.338, 0.794, 19.331], [8.983, 6.822, 18.645], [8.448, 2.331, 19.348], [5.153, 5.786, 19.059], [9.192, 1.724, 14.412], [4.948, 8.669, 19.201], [3.229, 8.844, 15.421], [9.097, 8.338, 13.047], [5.946, 1.548, 14.968]]}, "structure_after_r2SCAN": {"cell_angstrom": [10.5, 10.5, 30.0], "elements": "O O O O O O Si O Si Si Si O O O O O Si Si Si O O O O O O Si Si Si O O O Si O O O O Si O O O O Si O O O O Si Si O O Si Si O O Si O O O O O Si Si Si Si O O O Si O O O Si O O Hf O O Hf Hf Hf O O O Hf O O O O Hf O O O Hf O O Hf O O O O Hf O Hf O O Hf O O O O O O Hf Hf Hf O Hf Hf O O O Hf Hf O Hf O O O Hf O Hf O O O O O O O O Hf Hf O O Hf Nb Nb O O O O Lu O O O O O O Nb Nb Nb O Nb O O O O O O Lu O", "tags": "01000110010010111010110110011101111010000110111101110000110000011010101022221112112112212212212122211122122221112211111112221112121121212122221111111111111111111111111111", "positions_angstrom": [[2.609, 7.785, 8.454], [7.732, 4.571, 11.357], [5.663, 5.964, 8.671], [4.306, 8.141, 6.506], [8.296, 1.01, 6.342], [2.239, 6.924, 18.024], [7.968, 0.413, 11.226], [8.242, 5.737, 7.666], [5.286, 4.387, 8.604], [8.58, 5.165, 15.855], [10.488, 8.053, 6.62], [6.395, 3.799, 7.595], [0.755, 3.285, 12.74], [2.153, 3.563, 5.886], [5.602, 3.655, 10.031], [1.254, 10.005, 9.484], [2.161, 3.234, 11.859], [8.825, 5.439, 6.179], [1.293, 8.366, 9.216], [3.838, 4.085, 7.942], [2.956, 9.632, 11.592], [0.596, 9.113, 12.89], [0.274, 1.742, 6.175], [7.848, 10.333, 12.749], [2.095, 9.568, 18.356], [6.728, 1.001, 6.672], [0.624, 3.317, 6.42], [1.019, 10.296, 17.308], [7.901, 6.739, 9.908], [6.972, 10.036, 10.291], [6.477, 1.127, 8.3], [5.75, 0.2, 9.442], [8.89, 4.63, 14.327], [4.151, 0.818, 13.206], [4.746, 0.837, 10.543], [6.797, 8.0, 7.69], [0.514, 3.712, 9.601], [1.538, 8.068, 6.102], [9.853, 0.628, 8.37], [2.889, 5.972, 6.43], [6.051, 10.086, 6.248], [1.811, 8.549, 12.034], [0.268, 2.168, 10.09], [4.785, 4.361, 5.526], [2.463, 1.703, 11.443], [1.86, 4.077, 10.494], [3.605, 0.59, 11.692], [0.07, 0.597, 9.765], [9.567, 6.902, 5.882], [9.867, 4.772, 9.984], [3.244, 7.418, 14.356], [8.797, 5.693, 10.825], [9.976, 4.324, 5.85], [4.895, 9.647, 8.57], [7.15, 6.618, 8.483], [6.222, 2.207, 5.688], [4.283, 10.321, 17.22], [1.289, 7.765, 10.697], [7.487, 4.775, 5.416], [0.604, 3.731, 7.974], [3.409, 4.463, 6.408], [5.507, 8.925, 7.252], [6.265, 3.812, 5.975], [6.74, 3.335, 11.166], [4.802, 7.036, 14.104], [0.049, 7.833, 8.271], [9.513, 0.022, 10.87], [2.859, 7.511, 6.87], [9.48, 6.563, 11.955], [9.984, 9.557, 6.27], [7.637, 1.974, 10.947], [9.77, 0.587, 6.763], [8.899, 3.6, 22.377], [1.906, 8.852, 22.384], [7.149, 10.265, 22.862], [3.649, 1.206, 24.391], [7.171, 7.696, 20.288], [6.938, 9.326, 19.026], [9.366, 0.554, 19.757], [5.401, 2.352, 23.965], [8.182, 0.979, 16.581], [7.257, 6.082, 16.009], [3.654, 8.897, 24.342], [3.681, 8.343, 17.429], [0.167, 9.008, 16.764], [1.902, 6.13, 22.574], [7.152, 6.456, 24.386], [0.36, 10.308, 20.766], [7.151, 5.015, 22.861], [1.902, 3.602, 22.38], [3.583, 2.213, 15.392], [5.404, 3.598, 22.378], [3.65, 10.264, 22.866], [6.861, 5.117, 20.758], [8.901, 8.849, 22.38], [5.094, 5.091, 16.925], [0.152, 6.456, 24.389], [5.4, 0.878, 22.577], [7.151, 1.207, 24.387], [3.209, 7.42, 20.45], [4.139, 0.246, 15.249], [0.683, 3.683, 15.709], [8.9, 2.353, 23.962], [3.652, 3.647, 24.336], [3.674, 4.904, 20.717], [1.903, 7.601, 23.966], [1.901, 0.879, 22.576], [0.15, 1.207, 24.389], [3.653, 6.454, 24.387], [1.317, 4.536, 18.459], [5.416, 4.315, 15.048], [0.521, 7.598, 20.14], [0.151, 10.266, 22.865], [3.651, 5.015, 22.86], [5.255, 6.996, 20.448], [7.576, 10.437, 20.584], [1.928, 9.021, 20.332], [1.82, 5.786, 19.933], [3.162, 1.98, 18.675], [5.914, 9.524, 14.92], [10.486, 5.305, 20.742], [5.402, 7.602, 23.962], [1.901, 2.352, 23.964], [0.15, 8.898, 24.34], [5.398, 3.95, 20.131], [2.322, 6.428, 15.204], [5.267, 1.97, 20.237], [8.901, 0.876, 22.574], [7.598, 0.306, 14.768], [5.399, 8.85, 22.378], [1.425, 5.606, 16.732], [3.246, 4.51, 16.801], [5.402, 6.127, 22.572], [8.979, 9.382, 18.676], [7.149, 8.898, 24.337], [9.852, 6.2, 16.171], [7.151, 3.649, 24.338], [0.208, 0.905, 18.16], [0.148, 3.649, 24.336], [0.151, 5.017, 22.862], [8.902, 7.602, 23.965], [8.902, 6.128, 22.575], [8.539, 8.844, 15.092], [9.173, 6.86, 20.416], [4.778, 2.979, 14.002], [7.47, 2.301, 17.667], [2.635, 7.469, 12.89], [7.201, 8.484, 17.152], [5.909, 3.479, 18.037], [6.301, 0.708, 18.345], [2.118, 2.584, 16.977], [1.858, 0.551, 16.162], [4.932, 7.074, 16.604], [5.998, 3.048, 12.565], [8.355, 3.828, 16.741], [3.55, 10.316, 20.643], [3.34, 3.697, 12.88], [6.396, 7.636, 14.941], [9.036, 8.068, 17.031], [10.133, 3.23, 14.22], [7.269, 7.296, 13.454], [4.382, 0.771, 19.173], [9.024, 6.775, 18.455], [8.47, 2.314, 19.169], [5.156, 5.761, 18.895], [9.199, 1.688, 14.262], [5.0, 8.632, 19.049], [3.27, 8.8, 15.303], [9.153, 8.37, 12.914], [5.973, 1.522, 14.942]]}, "run_times": ["melt and quench of 2 cells with the learned potential PET-MAD, 64 runs (170 atoms): 2,197 to 5,024 s each on 4 vCPUs (AMD EPYC, Intel Xeon).", "r²SCAN relaxation, 128 runs (170 atoms): 110 to 1,292 s each on 16 vCPUs (AMD EPYC, Intel Xeon).", "HSE06 single point, 4 runs (170 atoms): 473 to 808 s each on 16 vCPUs (AMD EPYC, Intel Xeon)."]}